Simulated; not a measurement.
{"formula": "CaSnF4", "space_group": "P4/mmm", "property": "relaxed structure and formation energy", "method": {"name": "r²SCAN", "program": "dft", "known_error": "On oxides and halides in our tests, it missed measured formation enthalpies by 0.07 eV per atom and volumes by 1% on average. Its competing phases and elements may have used any of our builds. Put on one zero, their energies agreed within 0.13 meV per atom in nine of ten, but about one magnetic run in fifty ended in another state."}, "notes": ["A learned potential took the relaxation's first steps, and DFT finished it. No distortion of lower symmetry was looked for, except any that an order of spins or orbitals brings, so the crystal may be unstable against one.", "The values with spin–orbit coupling rest on a further run, with no atom moved. All the others leave it out.", "The hull is built from a list of measured and predicted phases of these elements, in the same method. Most of those were relaxed by a learned potential and then loosely by DFT, which in a few left the potential's cell as it was.", "The formation energy is relative to fcc Ca, grey Sn and F₂ molecules.", "The relaxed crystal is itself among the listed phases, one from the Materials Project.", "The gap of a halide in r²SCAN is typically 25 to 35% too narrow, by our tests."], "structure": {"cell": {"a": 3.957, "c": 5.707}, "sites": [["Ca", "1a", 0, 0, 0], ["Sn", "1d", 0.5, 0.5, 0.5], ["F", "4i", 0, 0.5, 0.2344]], "relaxed_in": "r²SCAN", "before_relaxation": {"source": "a calculated one from the Materials Project", "space_group": "P4/mmm", "cell": {"a": 4.005, "c": 5.78}, "sites": [["Ca", "1a", 0, 0, 0], ["Sn", "1d", 0.5, 0.5, 0.5], ["F", "4i", 0, 0.5, 0.2343]]}}, "values": {"formation_energy_eV_per_atom": -3.243, "energy_above_hull_meV_per_atom": 88, "cohesive_energy_eV_per_atom": 4.72, "band_gap_eV": 3.74, "gap_is_direct": false, "least_direct_gap_eV": 4.15, "density_g_per_cm3": 4.36, "volume_Å3_per_atom": 14.89, "magnetic_order": "none", "formation_energy_with_spin_orbit_eV_per_atom": -3.236, "band_gap_with_spin_orbit_eV": 3.71, "least_direct_gap_with_spin_orbit_eV": 4.12, "dimensions_of_bonding": 3, "is_polar": false, "nearest_neighbours_Å": {"Ca–F": 2.39, "Sn–F": 2.49}, "neighbours": {"Ca": "8 F at 2.39 Å [CaF₈ cube]", "Sn": "8 F at 2.49 Å [SnF₈ cube]", "F": "2 Ca at 2.39 Å and 2 Sn at 2.49 Å"}, "shortest_distances_of_other_pairs_Å": {"Ca–Ca": 3.96, "Sn–Sn": 3.96, "Ca–Sn": 4.0}, "lowest_mixture_of_other_formulas": [{"formula": "CaSn2F6", "space_group": "P-1", "share_of_atoms": 0.75, "formation_energy_eV_per_atom": -3.026, "structure_is_from": "the Materials Project"}, {"formula": "CaF2", "space_group": "Fm-3m", "share_of_atoms": 0.25, "formation_energy_eV_per_atom": -4.245, "structure_is_from": "the Materials Project"}], "energy_above_that_mixture_meV_per_atom": 88}, "notes_on_the_results": {"notes": ["Through its 8 F, Ca shares edges with 4 Ca and 8 Sn. Through its 8 F, Sn shares edges with 8 Ca and 4 Sn.", "Another structure of this formula, one built by analogy with a form of BaSnF₄, in space group P4/nmm, lies 12 meV per atom above the crystal.", "No moments survive from a start with parallel spins.", "The band gap is indirect, from A to Z. The least direct gap lies at X."]}, "run_times": {"relaxation_and_ground_state": ["The learned potential PET-MAD, first guess at the structure, which DFT may not use (6 atoms): 18 s on 4 vCPUs (AMD EPYC).", "r²SCAN single point, 2 runs (6 atoms): 3 s (64 k-points) and 4 s (96 k-points, spin-polarised) on 4 vCPUs.", "r²SCAN relaxation, 2 runs (6 atoms): 7 s (96 k-points, 6 steps) and 7 s (400 k-points, 2 steps) on 4 vCPUs (Intel Xeon 6975P-C).", "r²SCAN single point with band energies, 2 runs (6 atoms, 96 k-points): 5 s (bands at 11 k-points) and 6 s (bands at 72 k-points) on 4 vCPUs (Intel Xeon).", "r²SCAN+SOC single point with band energies (6 atoms, 64 k-points, bands at 10 k-points): 14 s on 4 vCPUs (Intel Xeon Platinum 8175M).", "Together these used 4.3 vCPU-minutes."]}}